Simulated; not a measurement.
{"material": "amorphous La₂Si₂O₇ on 3C-SiC", "family": "amorphous insulators on silicon, germanium and other cubic channels", "design": {"channel": "3C-SiC", "host": "La", "guest": "Si", "share": 0.5, "nitrogen": 0}, "what": "one cell of amorphous La₂Si₂O₇", "formula": "La18O63Si18", "method": "Quenched from the melt with the learned potential PET-MAD, which also gave the vibrations, and relaxed with its cell in r²SCAN (our DFT code). The gap with vibrations is from one snapshot, so its difference from the gap at rest is noisy. A gap is at Γ. It passes over one filled level for every 20 anions, and up to as many empty ones that are spread over fewer than ten atoms. The optical permittivity is from r²SCAN in VASP.", "check_against_measurements": {"summary": "This method failed its check, against internal photoemission from one group on 12 channels and photoemission from seven groups on silicon. Between channels, a change in the insulator's conduction edge over the channel's valence edge was 0.68 eV off (root mean square), where 0.5 was allowed and predicting no change gives 0.70. A change of insulator was 0.69 eV off for electrons, against 0.64, and 0.87 for holes, against 0.92. Without silica, both were about twice as far off as predicting no change. Against internal photoemission, the conduction edges of insulators other than silica lay 0.5 eV too low on silicon, on average, and 0.5 eV too high on germanium. Barriers for holes were 0.7 eV too high on average, and Al₂O₃'s and HfO₂'s on silicon 0.9 to 2.3 eV too high. Nine of the alloy channels weren't compared, SiGe among them. The channel's gap, which the barrier for electrons subtracts, is unchecked, as are the density, the permittivity and the bonds.", "properties": {}}, "caveats": ["By our own rule, a cell is partly crystallised if its cations' strongest Bragg peak is over half a perfect crystal's. Glassy ones have 0.15 to 0.4 of it, and some lie between.", "The hybrid's gaps of these glasses can miss those of real films by about 2 eV either way. Silica's is 9.9 eV against a measured 8.9 (Afanas'ev and Stesmans, 2000)."], "quench_ps": 13.8, "partly_crystallised": false, "density_g_cm3": 4.532, "optical_permittivity_zz": 3.188, "gap_ev": {"r2scan": 4.91, "hse06": 5.601, "dielectric_dependent_pbe0": 6.922, "dielectric_dependent_pbe0_with_vibrations": 7.218}, "cations": {"La": {"anions_around": 7.111, "median_bond_angstrom": 2.539}, "Si": {"anions_around": 4.0, "median_bond_angstrom": 1.628}}, "largest_force_left_ev_angstrom": 0.025, "structure_from_learned_potential": {"lattice_angstrom": [[11.364, 0.0, 0.0], [0.0, 11.364, 0.0], [0.0, 0.0, 11.364]], "sites_fractional": [["Si", 0.4625, 0.8201, 0.3604], ["Si", 0.1119, 0.7512, 0.4304], ["O", 0.1448, 0.8039, 0.5578], ["La", 0.8428, 0.559, 0.3301], ["La", 0.4825, 0.5298, 0.5033], ["O", 0.2958, 0.5919, 0.6138], ["Si", 0.4123, 0.0582, 0.8398], ["La", 0.0005, 0.7642, 0.1669], ["O", 0.473, 0.3328, 0.6183], ["O", 0.773, 0.9228, 0.4203], ["Si", 0.9697, 0.2772, 0.4106], ["O", 0.7041, 0.5191, 0.4904], ["O", 0.6065, 0.13, 0.6047], ["La", 0.6624, 0.937, 0.6337], ["O", 0.4281, 0.6921, 0.8147], ["O", 0.1724, 0.1276, 0.0203], ["O", 0.8686, 0.0814, 0.7242], ["Si", 0.2039, 0.7483, 0.9722], ["O", 0.9097, 0.0071, 0.9496], ["O", 0.1081, 0.4675, 0.8854], ["La", 0.7645, 0.0346, 0.2234], ["Si", 0.5578, 0.6563, 0.7591], ["O", 0.0487, 0.3488, 0.3165], ["O", 0.188, 0.7102, 0.8364], ["O", 0.959, 0.7555, 0.414], ["O", 0.9664, 0.9654, 0.2299], ["O", 0.3786, 0.1031, 0.2543], ["O", 0.6931, 0.3862, 0.9782], ["La", 0.9625, 0.3781, 0.7655], ["O", 0.4345, 0.1778, 0.4519], ["Si", 0.0185, 0.0443, 0.3354], ["O", 0.6043, 0.1257, 0.3046], ["La", 0.2708, 0.9847, 0.1334], ["O", 0.9229, 0.1548, 0.3448], ["La", 0.5977, 0.34, 0.2215], ["Si", 0.3548, 0.3526, 0.0414], ["Si", 0.4787, 0.0825, 0.3499], ["Si", 0.6475, 0.766, 0.1961], ["O", 0.0417, 0.903, 0.7872], ["La", 0.2501, 0.2742, 0.3414], ["O", 0.8518, 0.3584, 0.4349], ["O", 0.7862, 0.7356, 0.2035], ["Si", 0.2013, 0.1822, 0.8948], ["Si", 0.7378, 0.3847, 0.5219], ["La", 0.2844, 0.5099, 0.8131], ["Si", 0.8904, 0.8707, 0.4772], ["O", 0.2509, 0.4144, 0.4871], ["O", 0.4866, 0.9527, 0.4156], ["O", 0.4725, 0.2874, 0.0737], ["O", 0.8655, 0.8366, 0.6121], ["O", 0.9247, 0.7716, 0.9442], ["O", 0.6354, 0.8976, 0.1402], ["O", 0.4538, 0.9462, 0.7575], ["O", 0.5763, 0.6821, 0.1033], ["O", 0.2871, 0.2995, 0.9209], ["O", 0.5629, 0.7398, 0.6408], ["Si", 0.8105, 0.057, 0.8518], ["La", 0.775, 0.5828, 0.999], ["O", 0.0325, 0.2379, 0.5317], ["O", 0.1357, 0.6084, 0.4314], ["Si", 0.9937, 0.8938, 0.9189], ["O", 0.6277, 0.311, 0.4593], ["O", 0.9161, 0.3413, 0.9847], ["O", 0.1657, 0.6503, 0.0699], ["O", 0.2617, 0.3613, 0.1516], ["O", 0.9958, 0.9748, 0.4634], ["O", 0.4123, 0.0132, 0.976], ["O", 0.3764, 0.4902, 0.0019], ["O", 0.452, 0.4839, 0.3057], ["O", 0.2729, 0.089, 0.8058], ["O", 0.399, 0.7384, 0.4562], ["O", 0.3308, 0.791, 0.0159], ["O", 0.0825, 0.514, 0.6388], ["O", 0.7664, 0.1859, 0.9008], ["O", 0.5889, 0.7537, 0.3283], ["O", 0.7247, 0.4879, 0.203], ["O", 0.1534, 0.802, 0.3062], ["La", 0.6008, 0.3244, 0.7942], ["La", 0.3382, 0.7968, 0.6549], ["O", 0.9467, 0.57, 0.1492], ["O", 0.5465, 0.5195, 0.7255], ["O", 0.4914, 0.1708, 0.824], ["O", 0.7031, 0.9657, 0.8391], ["La", 0.3757, 0.6228, 0.172], ["O", 0.1496, 0.0888, 0.3194], ["La", 0.9847, 0.6962, 0.7342], ["La", 0.056, 0.0671, 0.6598], ["Si", 0.5338, 0.2318, 0.5421], ["La", 0.5344, 0.8449, 0.9539], ["O", 0.0931, 0.2151, 0.8078], ["O", 0.3946, 0.8293, 0.2375], ["O", 0.8761, 0.5538, 0.8166], ["O", 0.6542, 0.6919, 0.8575], ["La", 0.074, 0.4327, 0.0803], ["O", 0.1154, 0.8699, 0.003], ["O", 0.7651, 0.3507, 0.6547], ["Si", 0.1865, 0.5272, 0.5409], ["Si", 0.7891, 0.2834, 0.0074], ["O", 0.7647, 0.2215, 0.1317]]}, "structure_after_r2scan": {"lattice_angstrom": [[11.827, 0.169, 0.151], [0.169, 11.441, 0.151], [0.151, 0.151, 10.874]], "sites_fractional": [["Si", 0.4678, 0.8232, 0.3504], ["Si", 0.1262, 0.762, 0.4162], ["O", 0.1609, 0.815, 0.5439], ["La", 0.8445, 0.5469, 0.3385], ["La", 0.4868, 0.5287, 0.5092], ["O", 0.2912, 0.5926, 0.6116], ["Si", 0.4172, 0.0486, 0.8385], ["La", 0.9872, 0.7627, 0.1664], ["O", 0.5008, 0.3244, 0.6158], ["O", 0.7837, 0.9183, 0.4211], ["Si", 0.9699, 0.2779, 0.4093], ["O", 0.6943, 0.4998, 0.4948], ["O", 0.6032, 0.0977, 0.5842], ["La", 0.6596, 0.9126, 0.6318], ["O", 0.4148, 0.6941, 0.8262], ["O", 0.1764, 0.135, 0.0131], ["O", 0.9137, 0.1383, 0.7409], ["Si", 0.1896, 0.7505, 0.9752], ["O", 0.9099, 0.0121, 0.9525], ["O", 0.1007, 0.474, 0.8753], ["La", 0.7593, 0.038, 0.2262], ["Si", 0.5379, 0.6492, 0.7672], ["O", 0.033, 0.3582, 0.3066], ["O", 0.1855, 0.718, 0.8323], ["O", 0.9803, 0.7602, 0.4101], ["O", 0.9593, 0.9664, 0.2325], ["O", 0.3579, 0.1013, 0.2608], ["O", 0.7015, 0.3903, 0.9863], ["La", 0.9631, 0.3727, 0.758], ["O", 0.4423, 0.1867, 0.4451], ["Si", 0.0085, 0.0445, 0.3381], ["O", 0.584, 0.1197, 0.2754], ["La", 0.2524, 0.984, 0.1387], ["O", 0.9202, 0.159, 0.3501], ["La", 0.5962, 0.351, 0.2185], ["Si", 0.3493, 0.3612, 0.0511], ["Si", 0.468, 0.0839, 0.3414], ["Si", 0.6611, 0.7668, 0.2038], ["O", 0.0315, 0.9078, 0.775], ["La", 0.2367, 0.2598, 0.3579], ["O", 0.8628, 0.3555, 0.4661], ["O", 0.7923, 0.7298, 0.2227], ["Si", 0.2173, 0.1938, 0.8864], ["Si", 0.7346, 0.3679, 0.5337], ["La", 0.2796, 0.518, 0.821], ["Si", 0.8978, 0.8657, 0.4803], ["O", 0.2536, 0.4173, 0.4808], ["O", 0.4719, 0.953, 0.4131], ["O", 0.4757, 0.3122, 0.0599], ["O", 0.8645, 0.8113, 0.6127], ["O", 0.9225, 0.7762, 0.9459], ["O", 0.6532, 0.895, 0.1354], ["O", 0.455, 0.9338, 0.7577], ["O", 0.6005, 0.6799, 0.1119], ["O", 0.2968, 0.3084, 0.92], ["O", 0.5393, 0.7142, 0.6299], ["Si", 0.8299, 0.0778, 0.8426], ["La", 0.7715, 0.5857, 0.0007], ["O", 0.0566, 0.2366, 0.5159], ["O", 0.1656, 0.6212, 0.4081], ["Si", 0.9865, 0.8976, 0.9144], ["O", 0.6524, 0.2842, 0.4521], ["O", 0.9193, 0.3327, 0.9815], ["O", 0.1459, 0.6493, 0.0717], ["O", 0.2569, 0.3442, 0.1632], ["O", 0.9898, 0.9751, 0.475], ["O", 0.4031, 0.0042, 0.9816], ["O", 0.3452, 0.5029, 0.0257], ["O", 0.4528, 0.4959, 0.305], ["O", 0.288, 0.0967, 0.7972], ["O", 0.3931, 0.7338, 0.4331], ["O", 0.3071, 0.7869, 0.0299], ["O", 0.0761, 0.5252, 0.6133], ["O", 0.7616, 0.185, 0.9139], ["O", 0.5971, 0.7679, 0.3407], ["O", 0.7296, 0.4843, 0.2138], ["O", 0.165, 0.8116, 0.2822], ["La", 0.5864, 0.3181, 0.8207], ["La", 0.3383, 0.7965, 0.6483], ["O", 0.9402, 0.5665, 0.1452], ["O", 0.5201, 0.5109, 0.7518], ["O", 0.5035, 0.1503, 0.8235], ["O", 0.7449, 0.9852, 0.7941], ["La", 0.3308, 0.6325, 0.2122], ["O", 0.1362, 0.0822, 0.3191], ["La", 0.9897, 0.688, 0.7374], ["La", 0.08, 0.0749, 0.6602], ["Si", 0.5486, 0.2175, 0.5354], ["La", 0.5056, 0.825, 0.9829], ["O", 0.1224, 0.2364, 0.7899], ["O", 0.4167, 0.8325, 0.2147], ["O", 0.8755, 0.552, 0.8133], ["O", 0.6358, 0.6955, 0.8521], ["La", 0.069, 0.4299, 0.0797], ["O", 0.1037, 0.8724, 0.0002], ["O", 0.7487, 0.3376, 0.6758], ["Si", 0.1916, 0.5331, 0.5305], ["Si", 0.7948, 0.285, 0.0137], ["O", 0.7698, 0.2307, 0.1487]]}, "run_times": ["r²SCAN and HSE06 on the channel's crystal in our DFT code (8 atoms): 9 s on 16 vCPUs (AMD EPYC).", "melt, quench and vibrations of the glass with PET-MAD, 6 runs (99 atoms): 2,179 to 2,580 s each on 4 vCPUs (AMD EPYC).", "r²SCAN relaxation of the glass in our DFT code, 6 runs (99 atoms): 121 to 336 s each on 16 vCPUs (AMD EPYC, Intel Xeon).", "levels of the glass in our DFT code, once with HSE06 and twice with dielectric-dependent PBE0, 6 runs (99 atoms): 197 to 767 s each on 16 vCPUs (AMD EPYC, Intel Xeon).", "melt and quench of the insulator on the channel with PET-MAD, 10 runs (227 atoms): 1,191 to 1,538 s each on 16 vCPUs (AMD EPYC, Intel Xeon).", "r²SCAN relaxation of the stack in our DFT code, 10 runs (227 atoms): 80 to 244 s each on 16 vCPUs (AMD EPYC, Intel Xeon)."]}